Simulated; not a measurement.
{"formula": "Hg2Cd2ZnSe5", "space_group": "I-4m2", "property": "lattice thermal conductivity", "of": {"temperature_K": 300}, "method": {"name": "the phonons' Boltzmann equation with three-phonon, four-phonon and isotope scattering, and wave-like tunnelling between branches, on forces from r²SCAN+rVV10", "program": "The DFT code, phono3py 4.13 and FourPhonon 1.3, with our own scripts for the force constants", "known_error": "In our tests near 300 K, some in PBEsol, crystals that were too anharmonic for this method or had imaginary modes came out at 0.3 to 4 times the measured value."}, "notes": ["Hg and Cd are ordered here on sites with like surroundings, over which a real sample may mix them at random. The conductivity is the ordered model's. Scattering by disorder is left out, so the disordered alloy's may be several times lower, above all where it mixes unlike masses.", "An element's sites are numbered in the order in which the structure lists them.", "Wavevectors q are in the reciprocal axes of the conventional cell.", "The values leave out spin–orbit coupling."], "caution": "Some of these results are doubtful; see the notes after them.", "structure": {"cell": {"a": 4.239, "c": 30.427}, "sites": [["Hg", "4e", 0, 0, 0.1977], ["Cd", "4e", 0, 0, 0.406], ["Zn", "2a", 0, 0, 0], ["Se", "2c", 0, 0.5, 0.25], ["Se", "4f", 0, 0.5, 0.0424], ["Se", "4f", 0, 0.5, 0.6452]], "relaxed_in": "r²SCAN+rVV10", "starting_structure": "a calculated one, made by putting other elements into a structure from the Materials Project or the Crystallography Open Database and relaxing it with the learned potential PET-OMat"}, "values": {"conductivity_W_per_m_K": null}, "ground_state": {"method": "r²SCAN+rVV10", "program": "dft", "energy_above_hull_meV_per_atom": 23, "magnetic_order": "none"}, "notes_on_the_results": {"notes": ["The conductivity isn't settled, since at 300 K the calculated widths of its phonons are on average 11.2% of their frequencies, and we trust this perturbation theory only up to 8%. Without four-phonon scattering, whose calculated rates are unsure once they are so high, the mean width would be 4.5%. The fitted force constants give no imaginary phonon.", "The solution itself came to 0.56 W/(m K), as a mean over directions. That and the figures below may be far off, and count as no values. In our tests, crystals that were too anharmonic mostly came out at 0.4 to 0.9 times their measured conductivities, but CuI at 4 times. The force constants were fitted to the forces in 128 randomly displaced supercells, without the long-range forces of Born charges, for which the crystal's gap in r²SCAN+rVV10 is too narrow.", "By direction, the solution came to 0.70 W/(m K) in the plane of a and b, and 0.28 along c.", "The heat capacity is 1.46 MJ/(m³ K). In displacements as large as classical thermal motion's, the cubic forces are 25% of the harmonic ones. The strongest bonds set that figure, which says little of a loosely held atom. Over all the modes, most of which carry little heat, the phonons' widths are on average 11.2% of their frequencies, and would be 4.5% without four-phonon scattering. Four-phonon collisions make 35% of the scattering of those that carry the heat.", "Half of the heat is carried by phonons below 60 cm⁻¹, and nine tenths below 118, in a spectrum that reaches 211. Half is carried by free paths of over 3.8 nm, in modes that hold 4.9% of the heat capacity. Half is carried by phonons that are faster than 1.2 km/s, and half by those that live longer than 2.9 ps. These medians follow whichever modes still carry the heat, so more scattering can raise them. Those figures are of the mean over directions. In the worst one, half of the heat is carried by modes that hold 0.53% of the heat capacity, and the carriers' velocities have a median component that way of 1.3 km/s, and their lifetimes a median of 2.4 ps. In the best, those are 3.5%, 0.96 km/s and 3.1 ps.", "By frequency, in steps of 20 cm⁻¹ from zero, the shares of the heat are 7, 15, 26, 27, 10, 5, 3 and 3%, with 4% above 160. By branch, counted from the lowest at each wavevector, the first 6 carry 1, 3, 1, 3, 4 and 7%, and the other 24 together 81%.", "These are the 8 modes with the largest shares of the heat on this mesh of 1,014 wavevectors, each with its number of equivalent wavevectors, its frequency, speed and lifetime, and their joint share: branch 9 at q = (2/13, 1/13, 1/3), ×16, 48 cm⁻¹, 2.8 km/s, 5.3 ps, 2.8%; branch 9 at q = (2/13, 1/13, 2/3), ×16, 52 cm⁻¹, 2.5 km/s, 5.5 ps, 2.3%; branch 12 at q = (2/13, 1/13, 2/3), ×16, 68 cm⁻¹, 2.1 km/s, 3.5 ps, 1.0%; branch 5 at q = (1/13, 0, 0), ×4, 20 cm⁻¹, 2.5 km/s, 4.2 ps, 0.8%; branch 10 at q = (3/13, 1/13, 1/3), ×16, 62 cm⁻¹, 2.0 km/s, 3.2 ps, 0.8%; branch 12 at q = (2/13, 1/13, 1/3), ×16, 73 cm⁻¹, 2.2 km/s, 2.7 ps, 0.8%; branch 9 at q = (2/13, 1/13, 0), ×8, 46 cm⁻¹, 2.8 km/s, 2.9 ps, 0.8%; branch 10 at q = (6/13, 2/13, 2/3), ×16, 68 cm⁻¹, 1.3 km/s, 6.7 ps, 0.8%. The modes nearest Γ also stand for the longer waves that the mesh misses, so their shares, and those of the lowest frequencies, depend on the mesh. The four-phonon rates are sampled at random, so the lifetime and share of a mode that is scattered mostly that way can be far off.", "It would be 77% higher without four-phonon scattering, 1% higher with one isotope of each element, and 1% lower by relaxation times, which treat every collision as resisting the flow. The rise without four-phonon scattering is more than those collisions' share suggests, partly since it rests on modes with little other scattering, which are sampled coarsely. Tunnelling between modes gives 25% of it, or 0.14 W/(m K), which is left out of the shares of the heat above. In grains of 100 nm, whose walls scatter every phonon, it is 0.54 W/(m K), or 96% as much. Of the heat in those grains, tunnelling aside, half is carried below 61 cm⁻¹ and nine tenths below 123, and the lowest three branches carry 5%. With the bulk crystal's tunnelling, the conductivity within such a grain is 0.68 W/(m K) along a, 0.68 along b and 0.27 along c. Tunnelling isn't calculated again for the mean values without four-phonon scattering, with one isotope of each element and in grains, but is held at 0.14 W/(m K).", "By the fitted force constants, the lowest optical mode at Γ is 9 cm⁻¹, moving the atoms mostly perpendicular to c, with 83% of its kinetic energy on Hg and 15% on Se; and the lowest mode of the waves that double the cell, at the zone-boundary point q = (0, 0, 1), is 9 cm⁻¹, moving the atoms mostly perpendicular to c, with 83% of its kinetic energy on Hg and 15% on Se (11% on Se1). Under 40 cm⁻¹ the fit can be off by tens of cm⁻¹, and can hide a weak instability.", "At 300 K its phonons are strongly damped. Heat then also shifts their frequencies, which is left out, and can change the value by a third or more.", "Its harmonic spectrum, by frozen waves, leaves it unsettled whether any mode is imaginary.", "The remaining notes are on the crystal's structure and ground state.", "In r²SCAN+rVV10, a gap as narrow as this crystal's is often half the real one, or less."]}, "run_times": {"this_property": ["Drawing of randomly displaced supercells: 1 s on 4 vCPUs (Intel Xeon).", "r²SCAN+rVV10 single point, 132 runs: from 18 s (30 atoms, 24 k-points) to 1.8 min (50 atoms, 48 k-points) on 16 vCPUs (AMD EPYC), summing to 99 min.", "phono3py and FourPhonon, phonon Boltzmann transport with three-phonon scattering and randomly sampled four-phonon processes, after a fit of force constants to given forces (10 atoms, 1,014 three-phonon q-points): 4.4 min on 16 vCPUs (Intel Xeon).", "Together these used 28 vCPU-hours."]}}